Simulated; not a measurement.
{"formula": "Ba2NiRuO6", "space_group": "Fm-3m", "property": "plasma frequency and Fermi velocity", "method": {"name": "r²SCAN+U (U = 2.4 eV on Ni)", "program": "The DFT code and BoltzTraP2 26.3.1", "known_error": "In our tests on 28 metals, its plasma frequencies missed the measured ones by 13% in the median and were mostly too high, most of all in the magnets Fe and FeSn, at 1.7 and 2.6 times the measured."}, "notes": ["BoltzTraP2 interpolated the bands from 72 irreducible k-points. The sums over the Fermi surface are at 300 K, without spin–orbit coupling. The plasma frequency is Drude's, unscreened. All electrons are taken to have one mean free path λ, which isn't calculated. Correlations that make electrons heavier are left out.", "These figures depend on the U, and this method can leave a real Mott insulator metallic.", "These are the figures of the magnetic order that is given, and can change much with that order.", "The remaining notes are on the crystal's structure and ground state.", "r²SCAN+U can choose the wrong magnetic order, or give one to a crystal that really has none."], "caution": "The crystal's structure or ground state is in some doubt; see the notes after the results.", "values": {"plasma_frequency_eV": 1.26, "rms_fermi_velocity_1e5_m_per_s": 1.01, "resistivity_times_mean_free_path_1e-16_ohm_m2": 34.1, "spin_polarisation_of_current_percent": 100}, "structure": {"cell": {"a": 8.025}, "sites": [["Ba", "8c", 0.25, 0.25, 0.25], ["Ni", "4a", 0, 0, 0], ["Ru", "4b", 0.5, 0.5, 0.5], ["O", "24e", 0.2597, 0, 0]], "relaxed_in": "r²SCAN+U (U = 2.4 eV on Ni)", "starting_structure": "a calculated one from the Alexandria database"}, "ground_state": {"method": "r²SCAN+U", "program": "dft", "energy_above_hull_meV_per_atom": 21, "magnetic_order": "ferromagnetic"}, "notes_on_the_results": {"notes": ["The mean plasma frequency is 1.26 eV for the majority spin and 0.00 eV for the minority spin, which add in squares. In these sums the two spins have 0.77 and 0.00 states per eV and atom. With one relaxation time, the current's spin polarisation is 100%, in favour of the majority spin.", "The remaining notes are on the crystal's structure and ground state.", "Learned potentials relaxed some other structures of this formula and put them higher, and DFT didn't calculate them, so one may still be lower.", "The Ru ions lie on a symmetry axis and, by a rough count from the net moment, may have their d level partly filled. Uniform strains that split it led to no clearly lower state, but no run started from a Jahn–Teller distortion that alternates from ion to ion. So r²SCAN+U could have missed a gap that needs such a distortion, or an order of the orbitals or charges.", "The crystal comes out as a metal with its U, which suits insulators: a U favours moments, and an order of charges or orbitals that would open a gap can be missed.", "The ground state leaves out spin–orbit coupling, which is strong on Ru, and can change or remove the moments, and with them the order and any gap."]}, "run_times": {"this_property": ["r²SCAN+U single point with band energies (10 atoms, 864 k-points, bands at 29 k-points, spin-polarised): 42 s on 4 vCPUs (Intel Xeon).", "r²SCAN+U single point with band energies, 2 runs (10 atoms, 864 k-points, spin-polarised): 22 s (bands at 72 k-points) and 23 s (bands at 320 k-points) on 16 vCPUs (Intel Xeon).", "BoltzTraP2, band interpolation and Boltzmann transport, 2 runs (10 atoms, 3 bands): 3 s (29 irreducible k-points) and 3 s (72 irreducible k-points) on 4 vCPUs (Intel Xeon).", "Together these used 15 vCPU-minutes."]}}